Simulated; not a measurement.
{"formula": "Ta4GaAlB2", "space_group": "P-6m2", "property": "plasma frequency and Fermi velocity", "method": {"name": "r²SCAN", "program": "The DFT code and BoltzTraP2 26.3.1", "known_error": "In our tests on 28 metals, its plasma frequencies missed the measured ones by 13% in the median and were mostly too high, most of all in the magnets Fe and FeSn, at 1.7 and 2.6 times the measured."}, "notes": ["BoltzTraP2 interpolated the bands from 2400 irreducible k-points. The sums over the Fermi surface are at 300 K, without spin–orbit coupling. The plasma frequency is Drude's, unscreened. All electrons are taken to have one mean free path λ, which isn't calculated. Correlations that make electrons heavier are left out."], "values": {"plasma_frequency_eV": 3.78, "rms_fermi_velocity_1e5_m_per_s": 6.14, "resistivity_times_mean_free_path_1e-16_ohm_m2": 22.6, "lowest_plasma_frequency_eV": 3.33, "highest_plasma_frequency_eV": 3.98, "resistivity_times_mean_free_path_along_best_axis_1e-16_ohm_m2": 21.8, "resistivity_times_mean_free_path_along_worst_axis_1e-16_ohm_m2": 24.3}, "structure": {"cell": {"a": 3.173, "c": 13.695}, "sites": [["Ta", "2g", 0, 0, 0.3395], ["Ta", "2h", "1/3", "2/3", 0.1559], ["Ga", "1a", 0, 0, 0], ["Al", "1d", "1/3", "2/3", 0.5], ["B", "2i", "2/3", "1/3", 0.2472]], "relaxed_in": "r²SCAN", "starting_structure": "a calculated one from the Open Quantum Materials Database"}, "ground_state": {"method": "r²SCAN", "program": "dft", "energy_above_hull_meV_per_atom": 96, "magnetic_order": "none"}, "notes_on_the_results": {"notes": ["The plasma frequency is 3.98 eV in the ab plane and 3.33 along c, with a root mean square of 3.78. On their own k-mesh, these sums have 0.22 states per eV and atom at the Fermi level.", "The resistivity times λ is 21.8 × 10⁻¹⁶ Ω m² in the ab plane and 24.3 along c, with a harmonic mean of 22.6."]}, "run_times": {"this_property": ["r²SCAN single point with band energies, 2 runs (8 atoms, 432 k-points): 13 s (bands at 81 k-points) and 17 s (bands at 144 k-points) on 4 vCPUs (AMD EPYC).", "r²SCAN single point with band energies, 7 runs (8 atoms, 432 k-points): from 7 s (bands at 340 k-points) to 32 s (bands at 2,400 k-points) on 16 vCPUs (AMD EPYC), summing to 1.9 min.", "BoltzTraP2, band interpolation and Boltzmann transport, 5 runs (8 atoms, 6 bands): from 7 s (81 irreducible k-points) to 56 s (2,400 irreducible k-points) on 4 vCPUs (AMD EPYC), summing to 91 s.", "Together these used 38 vCPU-minutes."]}}